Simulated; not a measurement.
{"formula": "Ba6Y2Ti4O17", "space_group": "P6_3/mmc", "property": "infrared spectrum", "method": {"name": "r²SCAN, from the harmonic vibrations at Γ and the Born charges", "program": "dft", "known_error": "In our tests of r²SCAN on 200 measured infrared and Raman lines of 41 crystals, half of the frequencies were within 1.6% and nine in ten within 7%, soft ones worst, but no intensity was compared with a measurement."}, "notes": ["By symmetry, the optical modes are 11A1g + 13E1g + 15E2g, seen in Raman spectra alone; 12A2u + 15E1u, seen in infrared spectra alone; and 2A1u + 3A2g + 12B1g + 3B1u + 2B2g + 12B2u + 14E2u, seen in neither.", "Only a few kinds of bond are examined in naming a mode's motion, so it may also stretch others.", "The lines are at their harmonic, transverse frequencies, and a negative one is imaginary. Stability away from Γ wasn't calculated. Intensities are areas, averaged over directions and for a mole of the formula as it's written. A relative one has the largest as 100, and is null where symmetry forbids the line. Brackets give the direction of the field that is absorbed. Only the main shares of the kinetic energy are given.", "The remaining notes are on the crystal's structure and ground state.", "In a wide-gap oxide of Ti, V, Nb, Ta, Mo or W, the gap in r²SCAN is typically 0 to 15% below the measured edge of absorption, by our tests."], "caution": "Some of these results are doubtful; see the notes after them.", "values": {"infrared_active_lines": 27, "strongest_line_cm-1": null, "as_calculated_for_the_unstable_structure": {"strongest_line_cm-1": 525, "its_intensity_km_per_mol": 5279, "total_intensity_km_per_mol": 31198, "highest_polar_longitudinal_frequency_cm-1": 894, "lines": [{"frequency_cm-1": -70, "symmetry": "E2u", "relative_intensity": null, "raman_active": false, "kinetic_energy": "O 58%, Ba 41%"}, {"frequency_cm-1": -69, "symmetry": "E1u (⊥ c)", "relative_intensity": 3, "raman_active": false, "kinetic_energy": "O 57%, Ba 42%"}, {"frequency_cm-1": 27, "symmetry": "E2g", "relative_intensity": null, "raman_active": true, "kinetic_energy": "Ba 63%"}, {"frequency_cm-1": 28, "symmetry": "A2g", "relative_intensity": null, "raman_active": false, "kinetic_energy": "O 100%", "motion": "turns Ti₂O₉ groups"}, {"frequency_cm-1": 29, "symmetry": "B1u", "relative_intensity": null, "raman_active": false, "kinetic_energy": "O 100%", "motion": "turns Ti₂O₉ groups"}, {"frequency_cm-1": 36, "symmetry": "E2u", "relative_intensity": null, "raman_active": false, "kinetic_energy": "Ba 51%, O 20%"}, {"frequency_cm-1": 50, "symmetry": "E1g", "relative_intensity": null, "raman_active": true, "kinetic_energy": "Ba 57%, Y 17%, O 15%"}, {"frequency_cm-1": 58, "symmetry": "B1g", "relative_intensity": null, "raman_active": false, "kinetic_energy": "Ba 83%"}, {"frequency_cm-1": 66, "symmetry": "E1u (⊥ c)", "relative_intensity": 11, "raman_active": false, "kinetic_energy": "Ba 79%"}, {"frequency_cm-1": 71, "symmetry": "E2g", "relative_intensity": null, "raman_active": true, "kinetic_energy": "Ba 80%"}, {"frequency_cm-1": 74, "symmetry": "B2g", "relative_intensity": null, "raman_active": false, "kinetic_energy": "O 100%", "motion": "turns TiO₄ groups"}, {"frequency_cm-1": 75, "symmetry": "A1u", "relative_intensity": null, "raman_active": false, "kinetic_energy": "O 100%", "motion": "turns TiO₄ groups"}, {"frequency_cm-1": 76, "symmetry": "B2u", "relative_intensity": null, "raman_active": false, "kinetic_energy": "Ba 66%, O 15%"}, {"frequency_cm-1": 78, "symmetry": "E2u", "relative_intensity": null, "raman_active": false, "kinetic_energy": "Ba 85%"}, {"frequency_cm-1": 79, "symmetry": "A2u (∥ c)", "relative_intensity": 0, "raman_active": false, "kinetic_energy": "Ba 91%"}, {"frequency_cm-1": 80, "symmetry": "E1g", "relative_intensity": null, "raman_active": true, "kinetic_energy": "Ba 87%"}, {"frequency_cm-1": 86, "symmetry": "E1g", "relative_intensity": null, "raman_active": true, "kinetic_energy": "O 88%"}, {"frequency_cm-1": 93, "symmetry": "E2u", "relative_intensity": null, "raman_active": false, "kinetic_energy": "O 68%, Ba 22%"}, {"frequency_cm-1": 94, "symmetry": "B1g", "relative_intensity": null, "raman_active": false, "kinetic_energy": "Ba 93%"}, {"frequency_cm-1": 95, "symmetry": "E2g", "relative_intensity": null, "raman_active": true, "kinetic_energy": "O 72%, Ba 21%"}, {"frequency_cm-1": 96, "symmetry": "A2u (∥ c)", "relative_intensity": 0, "raman_active": false, "kinetic_energy": "Ba 97%"}, {"frequency_cm-1": 97, "symmetry": "E1u (⊥ c)", "relative_intensity": 4, "raman_active": false, "kinetic_energy": "Ba 69%, O 30%"}, {"frequency_cm-1": 98, "symmetry": "E2u", "relative_intensity": null, "raman_active": false, "kinetic_energy": "Ba 60%, O 35%"}, {"frequency_cm-1": 100, "symmetry": "A2g", "relative_intensity": null, "raman_active": false, "kinetic_energy": "O 100%", "motion": "turns TiO₄ groups"}, {"frequency_cm-1": 100, "symmetry": "B1u", "relative_intensity": null, "raman_active": false, "kinetic_energy": "O 100%", "motion": "turns TiO₄ groups"}, {"frequency_cm-1": 100, "symmetry": "E1u (⊥ c)", "relative_intensity": 4, "raman_active": false, "kinetic_energy": "Ba 77%, O 18%"}, {"frequency_cm-1": 101, "symmetry": "E2g", "relative_intensity": null, "raman_active": true, "kinetic_energy": "Ba 84%"}, {"frequency_cm-1": 102, "symmetry": "E1u (⊥ c)", "relative_intensity": 6, "raman_active": false, "kinetic_energy": "O 46%, Ba 45%"}, {"frequency_cm-1": 106, "symmetry": "B1g", "relative_intensity": null, "raman_active": false, "kinetic_energy": "Ba 76%"}, {"frequency_cm-1": 106, "symmetry": "A1g", "relative_intensity": null, "raman_active": true, "kinetic_energy": "Ba 97%"}, {"frequency_cm-1": 108, "symmetry": "B2u", "relative_intensity": null, "raman_active": false, "kinetic_energy": "Ba 99%"}, {"frequency_cm-1": 110, "symmetry": "A2u (∥ c)", "relative_intensity": 3, "raman_active": false, "kinetic_energy": "Ba 94%"}, {"frequency_cm-1": 114, "symmetry": "B2u", "relative_intensity": null, "raman_active": false, "kinetic_energy": "Ba 97%"}, {"frequency_cm-1": 117, "symmetry": "E1g", "relative_intensity": null, "raman_active": true, "kinetic_energy": "Ba 40%, O 38%"}, {"frequency_cm-1": 118, "symmetry": "E2g", "relative_intensity": null, "raman_active": true, "kinetic_energy": "Ba 43%, O 39%"}, {"frequency_cm-1": 120, "symmetry": "A1g", "relative_intensity": null, "raman_active": true, "kinetic_energy": "Ba 92%"}, {"frequency_cm-1": 121, "symmetry": "E2u", "relative_intensity": null, "raman_active": false, "kinetic_energy": "O 56%, Ba 26%"}, {"frequency_cm-1": 122, "symmetry": "B2g", "relative_intensity": null, "raman_active": false, "kinetic_energy": "O 100%", "motion": "bends Ti₂O₉ groups"}, {"frequency_cm-1": 122, "symmetry": "A1u", "relative_intensity": null, "raman_active": false, "kinetic_energy": "O 100%", "motion": "bends Ti₂O₉ groups"}, {"frequency_cm-1": 125, "symmetry": "E1u (⊥ c)", "relative_intensity": 30, "raman_active": false, "kinetic_energy": "O 58%, Ba 23%"}, {"frequency_cm-1": 135, "symmetry": "B1g", "relative_intensity": null, "raman_active": false, "kinetic_energy": "Ba 32%, Y 31%, Ti 21%"}, {"frequency_cm-1": 145, "symmetry": "A2u (∥ c)", "relative_intensity": 15, "raman_active": false, "kinetic_energy": "Ba 51%, O 24%, Y 16%"}, {"frequency_cm-1": 158, "symmetry": "A1g", "relative_intensity": null, "raman_active": true, "kinetic_energy": "Y 48%, O 29%, Ti 17%"}, {"frequency_cm-1": 158, "symmetry": "E1g", "relative_intensity": null, "raman_active": true, "kinetic_energy": "O 84%"}, {"frequency_cm-1": 162, "symmetry": "E2g", "relative_intensity": null, "raman_active": true, "kinetic_energy": "O 80%, Ti 18%"}, {"frequency_cm-1": 175, "symmetry": "E2u", "relative_intensity": null, "raman_active": false, "kinetic_energy": "O 36%, Ti 30%, Y 25%"}, {"frequency_cm-1": 177, "symmetry": "B2u", "relative_intensity": null, "raman_active": false, "kinetic_energy": "Y 51%, Ba 28%"}, {"frequency_cm-1": 180, "symmetry": "E1g", "relative_intensity": null, "raman_active": true, "kinetic_energy": "Ti 38%, O 37%, Y 18%"}, {"frequency_cm-1": 183, "symmetry": "E1u (⊥ c)", "relative_intensity": 2, "raman_active": false, "kinetic_energy": "O 95%", "motion": "bends Ti₂O₉ groups"}, {"frequency_cm-1": 183, "symmetry": "A2g", "relative_intensity": null, "raman_active": false, "kinetic_energy": "O 100%", "motion": "bends Ti₂O₉ groups"}, {"frequency_cm-1": 183, "symmetry": "B1u", "relative_intensity": null, "raman_active": false, "kinetic_energy": "O 100%", "motion": "bends Ti₂O₉ groups"}, {"frequency_cm-1": 184, "symmetry": "E2g", "relative_intensity": null, "raman_active": true, "kinetic_energy": "O 97%", "motion": "bends Ti₂O₉ groups"}, {"frequency_cm-1": 204, "symmetry": "A2u (∥ c)", "relative_intensity": 20, "raman_active": false, "kinetic_energy": "Ti 63%, O 34%", "motion": "shifts TiO₄ groups"}, {"frequency_cm-1": 215, "symmetry": "E1u (⊥ c)", "relative_intensity": 67, "raman_active": false, "kinetic_energy": "Y 69%, O 28%"}, {"frequency_cm-1": 218, "symmetry": "B1g", "relative_intensity": null, "raman_active": false, "kinetic_energy": "Ti 51%, O 39%"}, {"frequency_cm-1": 219, "symmetry": "E2g", "relative_intensity": null, "raman_active": true, "kinetic_energy": "Y 68%, O 28%"}, {"frequency_cm-1": 248, "symmetry": "E2u", "relative_intensity": null, "raman_active": false, "kinetic_energy": "Ti 40%, Y 39%, O 20%"}, {"frequency_cm-1": 249, "symmetry": "E1g", "relative_intensity": null, "raman_active": true, "kinetic_energy": "Y 39%, Ti 37%, O 23%"}, {"frequency_cm-1": 254, "symmetry": "A2u (∥ c)", "relative_intensity": 34, "raman_active": false, "kinetic_energy": "Y 63%, O 23%"}, {"frequency_cm-1": 254, "symmetry": "A1g", "relative_intensity": null, "raman_active": true, "kinetic_energy": "Ti 41%, O 32%, Y 27%"}, {"frequency_cm-1": 274, "symmetry": "B2u", "relative_intensity": null, "raman_active": false, "kinetic_energy": "Ti 49%, O 27%, Y 18%"}, {"frequency_cm-1": 280, "symmetry": "B1g", "relative_intensity": null, "raman_active": false, "kinetic_energy": "Y 46%, Ti 39%"}, {"frequency_cm-1": 281, "symmetry": "E1g", "relative_intensity": null, "raman_active": true, "kinetic_energy": "O 89%"}, {"frequency_cm-1": 281, "symmetry": "E2g", "relative_intensity": null, "raman_active": true, "kinetic_energy": "O 96%", "motion": "bends TiO₄ groups"}, {"frequency_cm-1": 285, "symmetry": "E2u", "relative_intensity": null, "raman_active": false, "kinetic_energy": "O 91%"}, {"frequency_cm-1": 286, "symmetry": "E1u (⊥ c)", "relative_intensity": 4, "raman_active": false, "kinetic_energy": "O 96%", "motion": "bends TiO₄ groups"}, {"frequency_cm-1": 312, "symmetry": "E1g", "relative_intensity": null, "raman_active": true, "kinetic_energy": "O 99%", "motion": "bends Ti₂O₉ groups"}, {"frequency_cm-1": 312, "symmetry": "E2u", "relative_intensity": null, "raman_active": false, "kinetic_energy": "O 97%"}, {"frequency_cm-1": 315, "symmetry": "E2g", "relative_intensity": null, "raman_active": true, "kinetic_energy": "O 99%"}, {"frequency_cm-1": 315, "symmetry": "E1u (⊥ c)", "relative_intensity": 3, "raman_active": false, "kinetic_energy": "O 98%"}, {"frequency_cm-1": 339, "symmetry": "A2u (∥ c)", "relative_intensity": 20, "raman_active": false, "kinetic_energy": "O 60%, Ti 39%", "motion": "bends TiO₄ groups"}, {"frequency_cm-1": 340, "symmetry": "E1u (⊥ c)", "relative_intensity": 0, "raman_active": false, "kinetic_energy": "O 54%, Ti 43%", "motion": "bends TiO₄ groups"}, {"frequency_cm-1": 340, "symmetry": "E2u", "relative_intensity": null, "raman_active": false, "kinetic_energy": "O 54%, Ti 42%", "motion": "bends TiO₄ groups"}, {"frequency_cm-1": 348, "symmetry": "B2u", "relative_intensity": null, "raman_active": false, "kinetic_energy": "O 75%, Ti 22%", "motion": "bends TiO₄ groups"}, {"frequency_cm-1": 358, "symmetry": "E2g", "relative_intensity": null, "raman_active": true, "kinetic_energy": "O 63%, Ti 35%", "motion": "bends TiO₄ groups"}, {"frequency_cm-1": 358, "symmetry": "A1g", "relative_intensity": null, "raman_active": true, "kinetic_energy": "O 61%, Ti 31%", "motion": "bends Ti₂O₉ groups"}, {"frequency_cm-1": 358, "symmetry": "E1g", "relative_intensity": null, "raman_active": true, "kinetic_energy": "O 63%, Ti 35%", "motion": "bends TiO₄ groups"}, {"frequency_cm-1": 376, "symmetry": "A2u (∥ c)", "relative_intensity": 9, "raman_active": false, "kinetic_energy": "O 83%", "motion": "bends Ti₂O₉ groups"}, {"frequency_cm-1": 378, "symmetry": "B2u", "relative_intensity": null, "raman_active": false, "kinetic_energy": "O 65%, Y 17%, Ti 16%"}, {"frequency_cm-1": 390, "symmetry": "B1g", "relative_intensity": null, "raman_active": false, "kinetic_energy": "O 85%", "motion": "bends TiO₄ groups"}, {"frequency_cm-1": 392, "symmetry": "E1u (⊥ c)", "relative_intensity": 46, "raman_active": false, "kinetic_energy": "Ti 68%, O 28%"}, {"frequency_cm-1": 392, "symmetry": "E2g", "relative_intensity": null, "raman_active": true, "kinetic_energy": "Ti 68%, O 28%"}, {"frequency_cm-1": 394, "symmetry": "A1g", "relative_intensity": null, "raman_active": true, "kinetic_energy": "O 81%", "motion": "bends TiO₄ groups"}, {"frequency_cm-1": 405, "symmetry": "B1g", "relative_intensity": null, "raman_active": false, "kinetic_energy": "O 89%", "motion": "bends Ti₂O₉ groups"}, {"frequency_cm-1": 416, "symmetry": "E1g", "relative_intensity": null, "raman_active": true, "kinetic_energy": "O 89%", "motion": "bends Ti₂O₉ groups"}, {"frequency_cm-1": 416, "symmetry": "E2u", "relative_intensity": null, "raman_active": false, "kinetic_energy": "O 89%", "motion": "bends Ti₂O₉ groups"}, {"frequency_cm-1": 424, "symmetry": "E2g", "relative_intensity": null, "raman_active": true, "kinetic_energy": "O 98%", "motion": "bends Ti₂O₉ groups"}, {"frequency_cm-1": 424, "symmetry": "E1u (⊥ c)", "relative_intensity": 1, "raman_active": false, "kinetic_energy": "O 98%", "motion": "bends Ti₂O₉ groups"}, {"frequency_cm-1": 459, "symmetry": "A1g", "relative_intensity": null, "raman_active": true, "kinetic_energy": "Ti 54%, O 45%", "motion": "bends Ti₂O₉ groups"}, {"frequency_cm-1": 459, "symmetry": "B2u", "relative_intensity": null, "raman_active": false, "kinetic_energy": "Ti 53%, O 46%", "motion": "bends Ti₂O₉ groups"}, {"frequency_cm-1": 522, "symmetry": "E2u", "relative_intensity": null, "raman_active": false, "kinetic_energy": "O 95%", "motion": "stretches Ti–O antisymmetrically"}, {"frequency_cm-1": 522, "symmetry": "E1g", "relative_intensity": null, "raman_active": true, "kinetic_energy": "O 95%", "motion": "stretches Ti–O antisymmetrically"}, {"frequency_cm-1": 525, "symmetry": "E1u (⊥ c)", "relative_intensity": 100, "raman_active": false, "kinetic_energy": "O 93%", "motion": "stretches Ti–O antisymmetrically"}, {"frequency_cm-1": 525, "symmetry": "E2g", "relative_intensity": null, "raman_active": true, "kinetic_energy": "O 93%", "motion": "stretches Ti–O antisymmetrically"}, {"frequency_cm-1": 526, "symmetry": "A2u (∥ c)", "relative_intensity": 62, "raman_active": false, "kinetic_energy": "O 79%, Ti 18%", "motion": "stretches Ti–O"}, {"frequency_cm-1": 558, "symmetry": "A1g", "relative_intensity": null, "raman_active": true, "kinetic_energy": "O 93%", "motion": "stretches Ti–O symmetrically"}, {"frequency_cm-1": 558, "symmetry": "B2u", "relative_intensity": null, "raman_active": false, "kinetic_energy": "O 93%", "motion": "stretches Ti–O symmetrically"}, {"frequency_cm-1": 605, "symmetry": "B1g", "relative_intensity": null, "raman_active": false, "kinetic_energy": "O 79%, Ti 19%", "motion": "stretches Ti–O"}, {"frequency_cm-1": 685, "symmetry": "E1u (⊥ c)", "relative_intensity": 91, "raman_active": false, "kinetic_energy": "O 70%, Ti 30%", "motion": "stretches Ti–O antisymmetrically"}, {"frequency_cm-1": 685, "symmetry": "E2u", "relative_intensity": null, "raman_active": false, "kinetic_energy": "O 70%, Ti 30%", "motion": "stretches Ti–O antisymmetrically"}, {"frequency_cm-1": 687, "symmetry": "E2g", "relative_intensity": null, "raman_active": true, "kinetic_energy": "O 70%, Ti 30%", "motion": "stretches Ti–O antisymmetrically"}, {"frequency_cm-1": 687, "symmetry": "E1g", "relative_intensity": null, "raman_active": true, "kinetic_energy": "O 70%, Ti 30%", "motion": "stretches Ti–O antisymmetrically"}, {"frequency_cm-1": 702, "symmetry": "A2u (∥ c)", "relative_intensity": 32, "raman_active": false, "kinetic_energy": "O 96%", "motion": "stretches Ti–O"}, {"frequency_cm-1": 750, "symmetry": "B1g", "relative_intensity": null, "raman_active": false, "kinetic_energy": "O 91%", "motion": "stretches Ti–O symmetrically"}, {"frequency_cm-1": 765, "symmetry": "A1g", "relative_intensity": null, "raman_active": true, "kinetic_energy": "O 87%", "motion": "stretches Ti–O"}, {"frequency_cm-1": 767, "symmetry": "B2u", "relative_intensity": null, "raman_active": false, "kinetic_energy": "O 92%", "motion": "stretches Ti–O symmetrically"}, {"frequency_cm-1": 789, "symmetry": "B1g", "relative_intensity": null, "raman_active": false, "kinetic_energy": "O 69%, Ti 31%", "motion": "stretches Ti–O antisymmetrically"}, {"frequency_cm-1": 790, "symmetry": "A1g", "relative_intensity": null, "raman_active": true, "kinetic_energy": "O 72%, Ti 28%", "motion": "stretches Ti–O antisymmetrically"}, {"frequency_cm-1": 817, "symmetry": "A2u (∥ c)", "relative_intensity": 2, "raman_active": false, "kinetic_energy": "O 96%", "motion": "stretches Ti–O"}, {"frequency_cm-1": 820, "symmetry": "B2u", "relative_intensity": null, "raman_active": false, "kinetic_energy": "O 98%", "motion": "stretches Ti–O symmetrically"}, {"frequency_cm-1": 827, "symmetry": "B1g", "relative_intensity": null, "raman_active": false, "kinetic_energy": "O 99%", "motion": "stretches Ti–O symmetrically"}, {"frequency_cm-1": 827, "symmetry": "A1g", "relative_intensity": null, "raman_active": true, "kinetic_energy": "O 99%", "motion": "stretches Ti–O symmetrically"}, {"frequency_cm-1": 860, "symmetry": "A2u (∥ c)", "relative_intensity": 21, "raman_active": false, "kinetic_energy": "O 78%, Ti 21%", "motion": "stretches Ti–O"}, {"frequency_cm-1": 894, "symmetry": "B2u", "relative_intensity": null, "raman_active": false, "kinetic_energy": "O 74%, Ti 25%", "motion": "stretches Ti–O antisymmetrically"}]}}, "structure": {"cell": {"a": 5.934, "c": 29.719}, "sites": [["Ba", "2a", 0, 0, 0], ["Ba", "2b", 0, 0, 0.25], ["Ba", "4f", "1/3", "2/3", 0.0897], ["Ba", "4f", "1/3", "2/3", 0.6843], ["Y", "4e", 0, 0, 0.1268], ["Ti", "4f", "1/3", "2/3", 0.2039], ["Ti", "4f", "1/3", "2/3", 0.5543], ["O", "4f", "1/3", "2/3", 0.005], ["O", "6h", 0.4819, 0.9638, 0.25], ["O", "12k", 0.1681, 0.3362, 0.5772], ["O", "12k", 0.1757, 0.3514, 0.1698]], "relaxed_in": "r²SCAN", "starting_structure": "a measured one from the Crystallography Open Database"}, "ground_state": {"method": "r²SCAN", "program": "dft", "energy_above_hull_meV_per_atom": 0, "magnetic_order": "none"}, "notes_on_the_results": {"notes": ["The second strongest line, at 685 cm⁻¹, is 91% as strong as the strongest, so a small error could make them change places. No line or strength counts as a value, since the structure is unstable.", "The Born charges, as means over directions and each element's atoms, are 2.75 for Ba, 4.67 for Y, 4.33 for Ti and −2.54 for O. A line's dipole needn't follow from the mean Born charges, since their principal values run from 2.06 to 3.59 for Ba, from 3.43 to 5.37 for Ti and from −4.46 to −1.24 for O.", "An imaginary frequency means that in r²SCAN the crystal would distort along that vibration. Moving the atoms along the vibration at 70i cm⁻¹ would lower the space group to Cmc2_1 or C222_1, or further, depending on how its components are combined."]}, "run_times": {"this_property": ["r²SCAN DFPT Γ-point phonons, permittivity and Born charges with their ground state (58 atoms, 16 k-points, further k-points of its own for the field's response): 4.6 min on 16 vCPUs (AMD EPYC)."]}}